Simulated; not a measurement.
{"formula": "WNi9Sb2", "space_group": "P4/mmm", "property": "orbital make-up of the electronic states", "method": {"name": "r²SCAN, with Löwdin's projections of the states", "program": "our DFT code", "known_error": "In our tests on 61 crystals, our DFT code and VASP agreed within 0.05 eV on a centre and 1 point on a share nine times in ten, but another choice of orbitals often changes a share by 10 to 60% of itself, and typically moves a centre by 0.1 eV, or by 0.3 for an early metal's d and 0.7 for a metal's p."}, "notes": ["Our DFT code projects the states on free atoms' orbitals, made orthogonal by Löwdin's method, and our own script averages over energy, so counts and shares are approximate.", "A shell's centre is the mean energy of the middle 80% of its filled states, over all its element's atoms, and its marks are the means around their 10% and 90% points. Its count includes its share of the bonds, so a formally empty shell has one too.", "Energies are from the Fermi level, and states are counted down to −12 eV, or −17 for W 5d, Sb 5s and Sb 5p. A shell may have gaps between its marks, so its centre is a mean and needn't be a level. Weight in a distant band can pull a mark far out, and the centre too.", "Densities of states are of both spins, and are converged to about 5%, except beside narrow peaks and in dips. Those at the Fermi level are averaged over about 0.1 eV, so beside a steep edge they take in its tail.", "The rest of the states lies in shells that aren't named, such as most elements' outer s, or in no orbital, as between the atoms. Most metals' empty p shells aren't projected on, so their neighbours' counts and shares take in part of that weight.", "These states are calculated without spin–orbit coupling, which would split Sb 5p and W 5d."], "caution": "The crystal's structure or ground state is in some doubt; see the notes after the results.", "structure": {"cell": {"a": 3.654, "c": 11.079}, "sites": [["W", "1a", 0, 0, 0], ["Ni", "1c", 0.5, 0.5, 0], ["Ni", "2e", 0, 0.5, 0.5], ["Ni", "2h", 0.5, 0.5, 0.3272], ["Ni", "4i", 0, 0.5, 0.1554], ["Sb", "2g", 0, 0, 0.3324]], "relaxed_in": "r²SCAN", "starting_structure": "a calculated one from the Alexandria database"}, "values": {"filled_shells": {"W 5d": {"electrons_per_atom": 5.0, "centre_eV": -4.07, "lower_mark_eV": -5.9, "upper_mark_eV": -1.4}, "Ni 3d": {"electrons_per_atom": 8.9, "centre_eV": -2.32, "lower_mark_eV": -4.3, "upper_mark_eV": -0.9}, "Sb 5s": {"electrons_per_atom": 1.6, "centre_eV": -11.14, "lower_mark_eV": -12.8, "upper_mark_eV": -5.1}, "Sb 5p": {"electrons_per_atom": 3.7, "centre_eV": -5.38, "lower_mark_eV": -7.7, "upper_mark_eV": -1.8}}, "states_at_the_fermi_level_per_eV_per_atom": 0.84, "mean_states_per_eV_per_atom_in_ranges_from_the_fermi_level": {"−1.5 to 0 eV": 1.23, "−0.3 to 0 eV": 0.64, "0 to 0.3 eV": 1.01, "0 to 1.5 eV": 0.65}, "shares_at_the_fermi_level_percent": {"Ni 3d": 69, "W 5d": 15, "Sb 5p": 10, "Sb 5s": 1, "the rest": 6}, "states_at_the_fermi_level_per_eV_per_atom_of_its_element": {"W 5d": 1.52, "Ni 3d": 0.77, "Sb 5s": 0.03, "Sb 5p": 0.48}}, "ground_state": {"method": "r²SCAN", "program": "our DFT code", "energy_above_hull_meV_per_atom": 68, "magnetic_order": "ferromagnetic", "kind_of_order_is_decided_in_this_method": false}, "notes_on_the_results": {"notes": ["Within 1.5 eV of the Fermi level the density of states, per eV and atom and averaged over about 0.1 eV, is highest (2.66) at −1.45 eV. Within 1.5 eV of the Fermi level it is lowest (0.30) at the upper end of that range.", "The remaining notes are on the crystal's structure and ground state.", "The magnetic order is undecided, since the lowest states are too close to rank with confidence. DFT often gives a metal weak moments that the real one lacks, so this one's may not be real."]}, "run_times": {"this_property": ["Our DFT code, r²SCAN single point with density of states (12 atoms, 400 k-points, 1,944-point k-mesh for the density of states, spin-polarised): 1.9 min on 16 vCPUs (AMD EPYC)."]}}